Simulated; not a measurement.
{"material": "amorphous ScSmO₃ on GaN", "family": "amorphous insulators on GaN and silicon carbide", "design": {"channel": "GaN", "host": "Sc", "guest": "Sm", "share": 0.5, "nitrogen": 0}, "what": "one cell of amorphous ScSmO₃", "formula": "Sc20Sm20O60", "method": "Quenched from the melt with the learned potential PET-MAD, which also gave the vibrations, and relaxed with its cell in r²SCAN (our DFT code). The gap with vibrations is from one snapshot, so its difference from the gap at rest is noisy. A gap is at Γ. It passes over one filled level for every 20 anions, and up to as many empty ones that are spread over fewer than ten atoms. The optical permittivity is from r²SCAN in VASP.", "check_against_measurements": {"summary": "Barriers for holes were compared with 18 photoemission values from three groups, mostly of simple oxides on GaN. A change of insulator within one group's values was 0.63 eV off, against 1.03 eV for predicting no change, but among the metal oxides alone it was hardly better than predicting no change. Barriers for electrons failed the same check (1.6 eV off, no better than no change), and oxynitrides, the interface's own dipole and the other properties are unchecked.", "properties": {"barrier for holes": {"bar": "missed, with an error in a change of 0.63 eV, where 0.5 was allowed and predicting no change gives 1.03", "least_change_taken_as_resolved": "0.65 eV"}}, "failed": {"barrier for electrons": "an error in a change of 1.63 eV, against a bar of 0.50 and 1.60 for predicting no change"}}, "known_limit": "Against 12 measured cases on GaN and SiC, ten of this method's conduction edges were within about 0.8 eV, as often high as low. MgO's was about 3 eV too low, and that of an oxide of Al and Ti 1.5 eV too high. So a change in the barrier for electrons between insulators was no better than predicting none. Where our DFT code holds a lanthanide's 4f shell in the core, it uses pslibrary's PAW files with an added f projector. That projector was set by agreement with VASP, so a repeat in VASP isn't wholly independent.", "caveats": ["The learned potential treated Sm as Y. DFT has Sm with its 4f shell in the core, so the edges leave out any 4f levels.", "By our own rule, a cell is partly crystallised if its cations' strongest Bragg peak is over half a perfect crystal's. Glassy ones have 0.15 to 0.4 of it, and some lie between.", "The hybrid's gaps of these glasses can miss those of real films by about 2 eV either way. Silica's is 9.9 eV against a measured 8.9 (Afanas'ev and Stesmans, 2000), and MgO's barriers on GaN are 2.3 eV for holes and 0.1 for electrons, against a measured 1.2 and 2.8 (Supardan and colleagues, 2019)."], "quench_ps": 13.8, "partly_crystallised": false, "density_g_cm3": 5.673, "optical_permittivity_zz": 4.098, "gap_ev": {"r2scan": 3.971, "hse06": 4.989, "dielectric_dependent_pbe0": 5.679, "dielectric_dependent_pbe0_with_vibrations": 5.462}, "cations": {"Sc": {"anions_around": 5.55, "median_bond_angstrom": 2.097}, "Sm": {"anions_around": 6.5, "median_bond_angstrom": 2.375}}, "largest_force_left_ev_angstrom": 0.048, "structure_from_learned_potential": {"lattice_angstrom": [[11.126, 0.0, 0.0], [0.0, 11.126, 0.0], [0.0, 0.0, 11.126]], "sites_fractional": [["O", 0.9734, 0.7548, 0.2132], ["Sc", 0.2883, 0.3136, 0.4517], ["Sc", 0.8327, 0.798, 0.8849], ["O", 0.2883, 0.035, 0.8386], ["Sc", 0.4011, 0.1527, 0.7444], ["O", 0.0622, 0.1468, 0.8534], ["Sm", 0.057, 0.7888, 0.6753], ["Sc", 0.0289, 0.8358, 0.3654], ["O", 0.5951, 0.3527, 0.9474], ["Sm", 0.4134, 0.4165, 0.9325], ["Sm", 0.3784, 0.7132, 0.9671], ["O", 0.5292, 0.097, 0.8696], ["O", 0.0685, 0.2811, 0.0963], ["O", 0.7694, 0.2965, 0.125], ["O", 0.7808, 0.3422, 0.4043], ["Sc", 0.7928, 0.1934, 0.2793], ["O", 0.1284, 0.3601, 0.5186], ["O", 0.1736, 0.7266, 0.3916], ["Sc", 0.8661, 0.9156, 0.1602], ["O", 0.9999, 0.0037, 0.0856], ["O", 0.5268, 0.8755, 0.1108], ["Sc", 0.0989, 0.1089, 0.2107], ["O", 0.4436, 0.6886, 0.2775], ["O", 0.5027, 0.4167, 0.1846], ["O", 0.9768, 0.9013, 0.8246], ["O", 0.285, 0.187, 0.5864], ["O", 0.5438, 0.6032, 0.011], ["O", 0.7335, 0.4557, 0.6754], ["O", 0.1592, 0.9549, 0.3057], ["Sm", 0.9209, 0.3517, 0.985], ["Sm", 0.1174, 0.5944, 0.9009], ["Sm", 0.7585, 0.253, 0.674], ["O", 0.9453, 0.6629, 0.8114], ["O", 0.3496, 0.4839, 0.5337], ["O", 0.6785, 0.0918, 0.3924], ["O", 0.3049, 0.5644, 0.8603], ["Sm", 0.2653, 0.0228, 0.4567], ["O", 0.4481, 0.9709, 0.3893], ["Sc", 0.6119, 0.7275, 0.1623], ["Sm", 0.1384, 0.5502, 0.4527], ["O", 0.7321, 0.5769, 0.2149], ["O", 0.2992, 0.2883, 0.8248], ["O", 0.7566, 0.9743, 0.8966], ["Sm", 0.935, 0.5011, 0.6881], ["Sc", 0.8859, 0.6232, 0.1244], ["O", 0.2551, 0.1885, 0.3208], ["Sm", 0.6571, 0.5593, 0.8346], ["Sm", 0.8024, 0.9506, 0.4906], ["Sc", 0.3982, 0.2627, 0.2128], ["O", 0.5837, 0.5707, 0.4527], ["Sm", 0.5369, 0.4156, 0.574], ["Sm", 0.1345, 0.9519, 0.9443], ["O", 0.2773, 0.8597, 0.0571], ["Sc", 0.191, 0.2295, 0.9718], ["O", 0.8145, 0.062, 0.6571], ["O", 0.9675, 0.1965, 0.3197], ["Sm", 0.6067, 0.926, 0.7664], ["Sm", 0.5169, 0.7738, 0.4578], ["O", 0.6949, 0.7469, 0.7902], ["O", 0.1391, 0.6006, 0.6554], ["O", 0.0517, 0.4109, 0.8301], ["O", 0.9366, 0.8126, 0.5218], ["Sm", 0.1254, 0.2672, 0.6997], ["Sc", 0.3306, 0.5903, 0.6786], ["O", 0.5616, 0.2212, 0.6299], ["O", 0.0245, 0.4628, 0.3007], ["Sc", 0.5448, 0.0736, 0.5129], ["O", 0.4629, 0.3193, 0.3961], ["Sc", 0.5869, 0.9892, 0.2464], ["Sc", 0.3209, 0.8843, 0.7232], ["Sm", 0.26, 0.7595, 0.2231], ["Sc", 0.4432, 0.5066, 0.3259], ["Sc", 0.6581, 0.4431, 0.094], ["Sc", 0.8965, 0.0631, 0.8194], ["O", 0.437, 0.0046, 0.6446], ["O", 0.2694, 0.4575, 0.3105], ["O", 0.2975, 0.3421, 0.0749], ["O", 0.2333, 0.614, 0.0926], ["Sc", 0.1489, 0.4472, 0.1668], ["O", 0.5005, 0.1313, 0.1425], ["O", 0.6273, 0.9064, 0.5621], ["Sm", 0.6693, 0.1611, 0.9959], ["O", 0.9365, 0.5365, 0.502], ["O", 0.2329, 0.0945, 0.0734], ["O", 0.9384, 0.3004, 0.6249], ["O", 0.0163, 0.5212, 0.0547], ["Sc", 0.9684, 0.338, 0.4302], ["O", 0.1997, 0.7836, 0.8323], ["O", 0.8109, 0.2243, 0.8641], ["O", 0.4525, 0.8518, 0.8564], ["O", 0.7367, 0.0525, 0.1581], ["Sm", 0.7713, 0.5343, 0.4024], ["O", 0.396, 0.7437, 0.6164], ["O", 0.9036, 0.9639, 0.326], ["Sm", 0.4083, 0.0046, 0.0077], ["O", 0.1848, 0.9199, 0.602], ["O", 0.7886, 0.7679, 0.0602], ["O", 0.6616, 0.8273, 0.3103], ["O", 0.4901, 0.4996, 0.7431], ["O", 0.791, 0.511, 0.979]]}, "structure_after_r2scan": {"lattice_angstrom": [[11.699, 0.053, -0.252], [0.053, 11.127, 0.017], [-0.252, 0.017, 10.948]], "sites_fractional": [["O", 0.0017, 0.7646, 0.2134], ["Sc", 0.2801, 0.3219, 0.4449], ["Sc", 0.8418, 0.7921, 0.8844], ["O", 0.2899, 0.0351, 0.8308], ["Sc", 0.3973, 0.1475, 0.7391], ["O", 0.0603, 0.1426, 0.8521], ["Sm", 0.0556, 0.7912, 0.6721], ["Sc", 0.027, 0.8558, 0.372], ["O", 0.6082, 0.361, 0.9489], ["Sm", 0.4218, 0.4088, 0.9421], ["Sm", 0.3985, 0.7115, 0.0118], ["O", 0.5242, 0.0938, 0.8679], ["O", 0.0772, 0.2882, 0.1022], ["O", 0.7728, 0.2895, 0.1328], ["O", 0.7842, 0.3312, 0.4104], ["Sc", 0.8009, 0.1758, 0.2823], ["O", 0.1233, 0.3544, 0.4999], ["O", 0.1668, 0.7514, 0.4221], ["Sc", 0.8758, 0.9285, 0.1492], ["O", 0.999, 0.0213, 0.0841], ["O", 0.5423, 0.8708, 0.1065], ["Sc", 0.1038, 0.125, 0.2077], ["O", 0.4091, 0.693, 0.2692], ["O", 0.4978, 0.4193, 0.1657], ["O", 0.9714, 0.9, 0.8257], ["O", 0.2899, 0.1947, 0.5811], ["O", 0.5765, 0.6123, 0.0302], ["O", 0.73, 0.4568, 0.6498], ["O", 0.1475, 0.9694, 0.3053], ["Sm", 0.9206, 0.345, 0.99], ["Sm", 0.13, 0.5956, 0.8993], ["Sm", 0.7631, 0.2401, 0.6125], ["O", 0.9465, 0.6615, 0.8119], ["O", 0.333, 0.473, 0.5542], ["O", 0.6773, 0.0914, 0.4005], ["O", 0.3225, 0.5723, 0.8778], ["Sm", 0.2712, 0.0232, 0.459], ["O", 0.452, 0.9729, 0.3776], ["Sc", 0.6573, 0.7327, 0.1494], ["Sm", 0.1342, 0.5607, 0.4629], ["O", 0.7498, 0.5772, 0.2279], ["O", 0.3048, 0.2815, 0.8297], ["O", 0.7622, 0.9745, 0.8937], ["Sm", 0.9337, 0.489, 0.6971], ["Sc", 0.9152, 0.6099, 0.1568], ["O", 0.256, 0.1941, 0.313], ["Sm", 0.664, 0.5458, 0.8368], ["Sm", 0.7851, 0.9214, 0.4821], ["Sc", 0.3956, 0.2584, 0.2126], ["O", 0.559, 0.5642, 0.4386], ["Sm", 0.5193, 0.4088, 0.5733], ["Sm", 0.134, 0.9604, 0.9403], ["O", 0.2801, 0.8652, 0.0676], ["Sc", 0.1872, 0.2454, 0.9679], ["O", 0.8271, 0.0519, 0.6413], ["O", 0.9695, 0.2043, 0.3103], ["Sm", 0.5972, 0.9116, 0.778], ["Sm", 0.4967, 0.769, 0.449], ["O", 0.702, 0.7398, 0.7966], ["O", 0.1416, 0.5944, 0.6714], ["O", 0.0668, 0.3962, 0.8366], ["O", 0.9315, 0.7959, 0.5086], ["Sm", 0.1271, 0.2532, 0.6899], ["Sc", 0.3339, 0.5891, 0.6929], ["O", 0.5581, 0.2099, 0.6235], ["O", 0.0145, 0.4891, 0.2856], ["Sc", 0.5426, 0.06, 0.5138], ["O", 0.4446, 0.3317, 0.3829], ["Sc", 0.5895, 0.9876, 0.2439], ["Sc", 0.3143, 0.8801, 0.7273], ["Sm", 0.222, 0.7632, 0.2262], ["Sc", 0.431, 0.5127, 0.3024], ["Sc", 0.6695, 0.4427, 0.1053], ["Sc", 0.8932, 0.0647, 0.8115], ["O", 0.4225, 0.9984, 0.6341], ["O", 0.2586, 0.476, 0.3166], ["O", 0.2914, 0.3491, 0.081], ["O", 0.2246, 0.6108, 0.094], ["Sc", 0.1497, 0.4528, 0.1657], ["O", 0.5016, 0.1323, 0.1496], ["O", 0.6145, 0.9007, 0.5698], ["Sm", 0.6762, 0.1611, 0.9824], ["O", 0.9367, 0.5277, 0.5033], ["O", 0.2312, 0.1055, 0.0679], ["O", 0.9453, 0.2954, 0.6132], ["O", 0.0182, 0.5245, 0.0492], ["Sc", 0.9679, 0.3483, 0.4183], ["O", 0.1959, 0.7899, 0.8298], ["O", 0.8124, 0.2267, 0.8467], ["O", 0.4423, 0.8424, 0.8646], ["O", 0.7354, 0.0454, 0.1569], ["Sm", 0.7554, 0.5314, 0.4283], ["O", 0.3845, 0.7412, 0.6171], ["O", 0.8936, 0.9728, 0.324], ["Sm", 0.4047, 0.0084, 0.0109], ["O", 0.1745, 0.9376, 0.6086], ["O", 0.8097, 0.7687, 0.0692], ["O", 0.6605, 0.821, 0.3222], ["O", 0.4904, 0.4997, 0.7501], ["O", 0.7971, 0.504, 0.9924]]}, "run_times": ["r²SCAN and HSE06 on the channel's crystal in our DFT code (4 atoms): 11 s on 16 vCPUs (Intel Xeon).", "melt, quench and vibrations of the glass with PET-MAD, 6 runs (100 atoms): 1,790 to 2,285 s each on 4 vCPUs (AMD EPYC).", "r²SCAN relaxation of the glass in our DFT code, 6 runs (100 atoms): 127 to 867 s each on 16 vCPUs (AMD EPYC, Intel Xeon).", "levels of the glass in our DFT code, once with HSE06 and twice with dielectric-dependent PBE0, 6 runs (100 atoms): 235 to 692 s each on 16 vCPUs (AMD EPYC, Intel Xeon).", "melt and quench of the insulator on the channel with PET-MAD, 10 runs (282 atoms): 685 to 1,820 s each on 16 vCPUs (AMD EPYC, Intel Xeon).", "r²SCAN relaxation of the stack in our DFT code, 10 runs (372 atoms): 380 to 919 s each on 16 vCPUs (AMD EPYC, Intel Xeon)."]}